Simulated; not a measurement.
{"formula": "Hf3Ti2Ga3", "space_group": "P6_3/mcm", "property": "electric field gradients and quadrupole couplings", "method": {"name": "r²SCAN", "program": "dft", "known_error": "In our tests on 74 crystals, none a known magnet or with a U, 83 quadrupole couplings lay typically 10% from the measured ones, but small ones can be far off, and in four salts with nearly degenerate d orbitals Fe's Mössbauer splittings were mostly 1.6 to 3 times too large."}, "notes": ["The gradients are for atoms at rest. Vzz is the tensor's principal value of largest size. A coupling is the size of eQVzz/h, for the isotope's tabulated quadrupole moment Q (Stone, IAEA, INDC(NDS)-0833, 2021).", "Spin–orbit coupling is left out, which can move the gradients at and beside Hf. In our tests it moved some heavy elements' by next to nothing, and Bi's in Bi₂Se₃ by over half.", "The gradients are those of the magnetic state, whose order, uneven filling of the orbitals or slight distortion can give a site a gradient or an asymmetry that the structure's symmetry forbids. Where it makes a site's atoms differ, the largest is given. An NQR line leaves out the hyperfine field of that order, which would split it.", "The remaining notes are on the crystal's structure and ground state.", "r²SCAN can give a metal moments that are too large, or that the real one lacks, and can choose the wrong order."], "caution": "Some of these results are doubtful; see the notes after them.", "structure": {"cell": {"a": 7.838, "c": 5.448}, "sites": [["Hf", "6g", 0.2425, 0, 0.25], ["Ti", "4d", "1/3", "2/3", 0], ["Ga", "6g", 0.6005, 0, 0.25]], "relaxed_in": "r²SCAN", "starting_structure": "a calculated one from the Materials Project"}, "values": {"sites": {"Hf": {"Vzz_1e21_V_per_m2": -12.1, "asymmetry": 0.44, "isotope": "177Hf", "quadrupole_coupling_size_MHz": 985, "highest_NQR_line_MHz": 207}, "Ti": {"Vzz_1e21_V_per_m2": -2.11, "asymmetry": 0.0, "isotope": "49Ti", "quadrupole_coupling_size_MHz": 12.6, "highest_NQR_line_MHz": 2.7}, "Ga": {"Vzz_1e21_V_per_m2": 5.92, "asymmetry": 0.13, "Vzz_axis": "along c", "isotope": "69Ga", "quadrupole_coupling_size_MHz": 24.5, "highest_NQR_line_MHz": 12.3}}}, "ground_state": {"method": "r²SCAN", "program": "dft", "energy_above_hull_meV_per_atom": 0, "magnetic_order": "ferromagnetic", "kind_of_order_is_decided_in_this_method": false}, "notes_on_the_results": {"notes": ["By Löwdin's projections, Ga's p orbital along the axis of Vzz holds 0.84 electrons, and the two across it 0.96 each on average. These counts move charge from anions to cations, so they compare only between sites with like neighbours, and to about 0.03 electron. In our tests an imbalance of under 0.2 electron followed the gradient poorly.", "At Hf and Ti, a coarser mesh of k-points may change the gradient by up to a quarter, or by 0.04 × 10²¹ V/m² where it is small.", "The remaining notes are on the crystal's structure and ground state.", "The magnetic order is undecided, since the lowest states are too close to rank with confidence."]}, "run_times": {"this_property": ["r²SCAN single point with electric field gradients, 2 runs (16 atoms, spin-polarised): 68 s (441 k-points) and 1.7 min (768 k-points) on 16 vCPUs (Intel Xeon).", "r²SCAN single point (16 atoms, 480 k-points, spin-polarised): 96 s on 16 vCPUs (Intel Xeon).", "Together these used 71 vCPU-minutes."]}}